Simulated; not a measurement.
{"formula": "Rb2CuAuBr6", "space_group": "I4/mmm", "property": "electric field gradients and quadrupole couplings", "method": {"name": "r²SCAN+rVV10", "program": "dft", "known_error": "These runs use's own PAW data, which differ from the ground state's."}, "notes": ["The gradients are for atoms at rest. Vzz is the tensor's principal value of largest size. A coupling is the size of eQVzz/h, for the isotope's tabulated quadrupole moment Q (Stone, IAEA, INDC(NDS)-0833, 2021). A site's number counts its element's sites in the structure's order.", "Spin–orbit coupling is left out, which can move the gradients at and beside Au. In our tests it moved some heavy elements' by next to nothing, and Bi's in Bi₂Se₃ by over half.", "The remaining notes are on the crystal's structure and ground state.", "r²SCAN+rVV10 puts Cu's and Ag's filled d levels too high, so such a compound's gap is typically 1 to 2 eV too narrow, and can close."], "structure": {"cell": {"a": 7.419, "c": 10.958}, "sites": [["Rb", "4d", 0, 0.5, 0.25], ["Cu", "2a", 0, 0, 0], ["Au", "2b", 0, 0, 0.5], ["Br", "4e", 0, 0, 0.2115], ["Br", "8h", 0.2619, 0.2619, 0]], "relaxed_in": "r²SCAN+rVV10", "starting_structure": "a calculated one from the Open Quantum Materials Database"}, "values": {"sites": {"Rb": {"Vzz_1e21_V_per_m2": 0.34, "asymmetry": 0.0, "isotope": "87Rb", "quadrupole_coupling_size_MHz": 1.11, "highest_NQR_line_MHz": 0.553}, "Cu": {"Vzz_1e21_V_per_m2": -4.71, "asymmetry": 0.0, "isotope": "63Cu", "quadrupole_coupling_size_MHz": 25.1, "highest_NQR_line_MHz": 12.5}, "Au": {"Vzz_1e21_V_per_m2": 0.8, "asymmetry": 0.0, "Vzz_axis": "along c", "isotope": "197Au", "quadrupole_coupling_size_MHz": 10.6, "highest_NQR_line_MHz": 5.28}, "Br1": {"Vzz_1e21_V_per_m2": 28.8, "asymmetry": 0.0, "isotope": "79Br", "quadrupole_coupling_size_MHz": 215, "highest_NQR_line_MHz": 108}, "Br2": {"Vzz_1e21_V_per_m2": 53.8, "asymmetry": 0.03, "isotope": "79Br", "quadrupole_coupling_size_MHz": 402, "highest_NQR_line_MHz": 201}}}, "ground_state": {"method": "r²SCAN+rVV10", "program": "dft", "energy_above_hull_meV_per_atom": 0, "magnetic_order": "none"}, "notes_on_the_results": {"notes": ["By Löwdin's projections in the DFT code, Au's d orbitals hold 9.46 electrons, and dxy + dx²−y² − (dxz + dyz)/2 − dz² is −0.40, with z along the axis of Vzz. These counts move charge from anions to cations, so they compare only between sites with like neighbours, and to about 0.03 electron. A positive imbalance makes Vzz more positive, but uneven p orbitals, which aren't counted, often outweigh it.", "The gradient at Au is less sure than the known error says. Those of linear gold(I) were 11 to 38% too small, and those of square-planar gold(III) up to 1.9 mm/s off, most of all where the measured one is near zero."]}, "run_times": {"this_property": ["r²SCAN+rVV10 single point with electric field gradients (10 atoms, 5×5×5 k-mesh): 11 s on 4 vCPUs (Intel Xeon).", "r²SCAN+rVV10 single point (10 atoms, 5×5×5 k-mesh): 17 s on 4 vCPUs (Intel Xeon).", "Together these used 1.9 vCPU-minutes."]}}